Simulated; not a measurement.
{"material": "I4/mmm TiH₂(101) on P6₃/mmc AlTi₄N₃(0001)", "family": "joints between two conductors", "design": {"substrate": "AlTi4N3", "film": "TiH2", "fit": 1}, "method": "One abrupt interface between two stoichiometric slabs in vacuum, at 0 K, with the film strained to the substrate. Indices are on the axes of each space group's standard setting. Each crystal was relaxed beforehand in r²SCAN+rVV10 in VASP. The learned potential PET-MAD ranked its faces and endings, and with D3 chose the arrangement, and but for magnetic metals and some other magnets set the film's thinning and inner displacements and each slab's far face, which DFT holds as they are. r²SCAN+rVV10 in our DFT code (PAW, 480 eV, dipole correction) relaxed up to 6 Å on each side of the interface, and the same atoms of each slab alone, for up to three pairs of endings. The values are those of the pair with the highest work of separation less the cost of its two cuts, which is the potential's less what the bare slabs gain in DFT.", "check_against_measurements": {"summary": "The works were compared with published values for 30 pairs. The 6 pairs of solid elements, whose values rest on estimated surface energies, were 0.27 J/m² off (root mean square), but the 24 of a metal on a carbide, nitride or boride, mostly measured as liquid drops and then raised by 28% (the median by which the solid metals' calculated surface energies exceed their liquids' measured surface tensions), were 1.3 J/m² too high on average, and their differences hardly beat predicting none (1.15 against 1.26 J/m²). The work functions of 41 faces, nearly all of elements, were 0.31 eV off, and 0.11 eV too low on average. Works between other compounds, and the distance, are unchecked. About a fifth of the library was added after this comparison: most of its magnets, ordered alloys and semimetals, every crystal of over 24 atoms, and those with Pr, Nd or a noble gas.", "properties": {"work of separation": {"bar": "missed, with an error in a change of 1.18 J/m², against a bar of 0.45 and 1.44 for predicting no change", "least_change_taken_as_resolved": "1.45 J/m²"}, "contact potential": {"bar": "missed, with an error in a change of 0.41 eV, against a bar of 0.30 and 0.82 for predicting no change", "least_change_taken_as_resolved": "0.45 eV"}}}, "warnings": ["Nothing tests how far the two crystals would react in time, or whether this interface could be grown. Other faces, endings or oxygen contents can give very different values."], "substrate": {"formula": "AlTi4N3", "space_group": "P6_3/mmc", "lattice_lengths_A": [2.978, 2.978, 23.392], "face": "(0001)", "cells_in_the_ending": 1, "outer_planes_before_relaxing": "Ti, N at 1.2 Å, Ti at 2.4 Å", "on_the_relaxed_bare_face": "each element's outermost atom lies at a depth of 0.0 Å for Ti, 1.1 Å for N and 9.4 Å for Al", "bare_work_function_eV": 4.89}, "film": {"formula": "TiH2", "space_group": "I4/mmm", "lattice_lengths_A": [3.194, 3.194, 4.168], "face": "(101)", "cells_in_the_ending": 1, "outer_planes_before_relaxing": "H, Ti at 0.6 Å, H at 1.3 Å, H at 2.5 Å", "on_the_relaxed_bare_face": "each element's outermost atom lies at a depth of 0.0 Å for H and 0.9 Å for Ti", "note": "The lattice lengths are the unstrained crystal's, and the bare levels the strained film's.", "bare_work_function_eV": 4.18}, "fit": "12 cells of TiH₂(101) on 13 of AlTi₄N₃(0001), with [31-3] along [5-4-10], in 99.9 Å² and 248 atoms; the film is strained by +1.7% and −2.4% in the plane and +0.3% along its normal", "values": {"work_of_separation_J_per_m2": 3.62, "shortest_distance_across_A": 1.87, "contact_potential_eV": -0.71}, "standard_errors": {}, "definitions": {"work_of_separation_J_per_m2": "The energy to part the interface into two relaxed slabs, with the film still strained.", "shortest_distance_across_A": "The shortest distance between an atom of the substrate and one of the film.", "contact_potential_eV": "The film's work function less the substrate's, on the bare faces that join."}, "search": ["the learned potential PET-MAD, with D3's dispersion, relaxed 32 placings of 2 pairs of endings, and has a work of separation of 3.85 J/m² for this one", "AlTi₄N₃ ends, before relaxing and in one cell of its face, in Ti, N at 1.2 Å, Ti at 2.4 Å", "TiH₂ ends, before relaxing and in one cell of its face, in H, Ti at 0.6 Å, H at 1.3 Å, H at 2.5 Å"], "other_endings": [], "bonding": "shortest distance across 1.87 Å (H–Ti, the film's atom first); contacts within 1.17 times their covalent radii and 0.7 Å of both atoms' shortest: H–Ti 16.0 per nm² at 1.87–2.22 Å, Ti–Ti 4.0 per nm² at 2.65–2.68 Å", "structure": {"cell_A": [[-1.489, 7.738, 0.0], [-11.914, -5.159, 0.0], [0.0, 0.0, 33.6]], "symbols": "Al Ti N Ti N Ti N Ti Al Ti N Ti N Ti N Ti Al Ti N Ti N Ti N Ti Al Ti N Ti N Ti N Ti Al Ti N Ti N Ti N Ti Al Ti N Ti N Ti N Ti Al Ti N Ti N Ti N Ti Al Ti N Ti N Ti N Ti Al Ti N Ti N Ti N Ti Al Ti N Ti N Ti N Ti Al Ti N Ti N Ti N Ti Al Ti N Ti N Ti N Ti Al Ti N Ti N Ti N Ti H Ti H H Ti H H Ti H H Ti H H Ti H H Ti H H Ti H H Ti H H Ti H H Ti H H Ti H H Ti H H Ti H H Ti H H Ti H H Ti H H Ti H H Ti H H Ti H H Ti H H Ti H H Ti H H Ti H H Ti H H Ti H H Ti H H Ti H H Ti H H Ti H H Ti H H Ti H H Ti H H Ti H H Ti H H Ti H H Ti H H Ti H H Ti H H Ti H H Ti H H Ti H H Ti H H Ti H H Ti H H Ti H H Ti H H Ti H H Ti H", "substrate_atoms": 104, "positions_from_the_learned_potential_A": [[-8.94, -1.72, 6.66], [-10.43, -2.58, 8.88], [-10.43, -0.86, 10.03], [-8.94, -1.72, 11.23], [-10.43, -2.58, 12.47], [-10.42, -0.86, 13.75], [-8.91, -1.74, 14.93], [-10.42, -2.57, 16.09], [-10.43, 0.86, 6.66], [-11.92, -0.0, 8.88], [-11.92, 1.72, 10.03], [-10.43, 0.86, 11.23], [-11.91, -0.0, 12.47], [-11.93, 1.72, 13.71], [-10.44, 0.89, 14.93], [-11.91, 0.04, 16.08], [-5.96, -1.72, 6.66], [-7.45, -2.58, 8.88], [-7.45, -0.86, 10.03], [-5.96, -1.72, 11.23], [-7.44, -2.58, 12.46], [-7.45, -0.86, 13.72], [-5.92, -1.7, 14.9], [-7.34, -2.59, 16.04], [-7.45, 0.86, 6.66], [-8.94, -0.0, 8.88], [-8.94, 1.72, 10.03], [-7.45, 0.86, 11.23], [-8.94, -0.0, 12.47], [-8.94, 1.71, 13.72], [-7.48, 0.84, 14.89], [-8.98, -0.04, 16.1], [-8.94, 3.43, 6.66], [-10.43, 2.58, 8.88], [-8.94, -3.44, 10.03], [-8.94, 3.44, 11.23], [-10.43, 2.58, 12.46], [-8.94, -3.43, 13.71], [-8.93, 3.44, 14.91], [-10.47, 2.66, 15.97], [-4.47, 0.86, 6.66], [-5.96, -0.0, 8.88], [-5.96, 1.72, 10.03], [-4.47, 0.86, 11.23], [-5.96, -0.0, 12.47], [-5.97, 1.72, 13.72], [-4.48, 0.9, 14.9], [-5.98, 0.05, 16.04], [-5.96, 3.43, 6.66], [-7.45, 2.58, 8.88], [-7.45, 4.3, 10.03], [-5.96, 3.44, 11.23], [-7.45, 2.58, 12.46], [-7.44, 4.3, 13.73], [-5.98, 3.42, 14.95], [-7.49, 2.51, 16.07], [-1.49, 0.86, 6.66], [-2.98, -0.0, 8.88], [-2.98, 1.72, 10.03], [-1.5, 0.86, 11.23], [-2.98, -0.0, 12.46], [-2.99, 1.72, 13.71], [-1.54, 0.82, 14.9], [-3.07, -0.03, 16.05], [-2.98, 3.43, 6.66], [-4.47, 2.58, 8.88], [-4.47, 4.3, 10.03], [-2.99, 3.44, 11.23], [-4.48, 2.58, 12.47], [-4.46, 4.29, 13.74], [-2.93, 3.42, 14.91], [-4.44, 2.64, 16.06], [-4.47, 6.01, 6.66], [-5.96, 5.16, 8.88], [-4.47, -0.86, 10.03], [-4.47, 6.02, 11.23], [-5.95, 5.16, 12.47], [-4.47, -0.85, 13.72], [-4.45, 6.0, 14.93], [-5.94, 5.15, 16.08], [-10.43, -4.3, 6.66], [-0.0, -0.0, 8.88], [-11.92, -3.44, 10.03], [-10.43, -4.3, 11.23], [-0.01, -0.0, 12.46], [-11.93, -3.44, 13.72], [-10.47, -4.28, 14.9], [-0.06, -0.02, 16.04], [-11.92, -1.72, 6.66], [-1.49, 2.58, 8.88], [-1.49, 4.3, 10.03], [-11.92, -1.72, 11.23], [-1.49, 2.58, 12.46], [-1.48, 4.3, 13.72], [-11.9, -1.71, 14.94], [-1.44, 2.51, 16.03], [-1.49, 6.01, 6.66], [-2.98, 5.16, 8.88], [-2.98, 6.88, 10.03], [-1.5, 6.02, 11.23], [-2.98, 5.15, 12.47], [-2.99, 6.87, 13.71], [-1.49, 6.02, 14.88], [-2.92, 5.13, 16.07], [-3.48, 2.81, 26.94], [-4.15, 4.41, 26.15], [-2.85, 1.33, 25.55], [-4.18, 4.48, 24.3], [-2.88, 1.4, 23.64], [-3.56, 3.04, 23.01], [-2.92, 1.48, 21.74], [-3.61, 3.12, 21.11], [-4.29, 4.76, 20.46], [-3.7, 3.15, 19.19], [-1.92, 3.19, 18.53], [-2.97, 1.67, 17.34], [-2.98, 5.82, 26.94], [-2.17, -0.31, 26.15], [-2.35, 4.34, 25.55], [-2.19, -0.25, 24.3], [-2.38, 4.41, 23.64], [-3.07, 6.05, 23.01], [-2.42, 4.49, 21.74], [-3.11, 6.13, 21.12], [-2.3, 0.03, 20.47], [-3.16, 6.22, 19.22], [-1.32, 6.09, 18.57], [-2.59, 4.81, 17.87], [-3.97, -0.2, 26.94], [-4.65, 1.41, 26.15], [-4.83, 6.06, 25.55], [-4.68, 1.47, 24.3], [-4.87, 6.13, 23.64], [-4.06, 0.03, 23.01], [-4.91, 6.21, 21.74], [-4.1, 0.12, 21.11], [-4.78, 1.75, 20.46], [-4.05, 0.12, 19.18], [-2.2, 0.18, 18.54], [-3.55, -1.36, 17.54], [-6.45, 1.52, 26.94], [-7.13, 3.12, 26.15], [-5.83, 0.04, 25.55], [-7.16, 3.19, 24.3], [-5.86, 0.11, 23.64], [-6.54, 1.75, 23.01], [-5.9, 0.19, 21.74], [-6.58, 1.84, 21.12], [-7.27, 3.47, 20.47], [-6.58, 1.97, 19.22], [-4.82, 1.72, 18.52], [-5.98, 0.36, 17.88], [-5.96, 4.53, 26.94], [-5.14, -1.6, 26.15], [-5.33, 3.05, 25.55], [-5.17, -1.54, 24.3], [-5.36, 3.12, 23.64], [-6.04, 4.76, 23.01], [-5.4, 3.21, 21.74], [-6.09, 4.85, 21.11], [-5.28, -1.25, 20.44], [-6.11, 4.91, 19.22], [-4.36, 4.82, 18.52], [-5.47, 3.4, 17.61], [-6.95, -1.49, 26.94], [-7.63, 0.12, 26.15], [-7.81, 4.77, 25.55], [-7.66, 0.18, 24.3], [-7.85, 4.84, 23.64], [-7.04, -1.26, 23.01], [-7.89, 4.92, 21.75], [-7.08, -1.18, 21.11], [-7.76, 0.46, 20.48], [-7.14, -1.13, 19.21], [-5.29, -1.24, 18.51], [-6.61, -2.55, 17.8], [-9.43, 0.23, 26.94], [-10.11, 1.84, 26.15], [-8.81, -1.25, 25.55], [-10.14, 1.9, 24.3], [-8.84, -1.18, 23.64], [-9.52, 0.46, 23.01], [-8.88, -1.1, 21.74], [-9.56, 0.55, 21.13], [-10.24, 2.18, 20.47], [-9.54, 0.55, 19.24], [-7.74, 0.57, 18.56], [-8.93, -0.79, 17.84], [-8.94, 3.24, 26.94], [-8.12, -2.89, 26.15], [-8.31, 1.76, 25.55], [-8.15, -2.83, 24.3], [-8.34, 1.83, 23.64], [-9.02, 3.47, 23.01], [-8.38, 1.92, 21.75], [-9.06, 3.56, 21.12], [-8.25, -2.55, 20.46], [-9.12, 3.62, 19.21], [-7.31, 3.64, 18.54], [-8.35, 2.2, 17.77], [-9.93, -2.78, 26.94], [-10.6, -1.17, 26.15], [-10.79, 3.48, 25.55], [-10.63, -1.11, 24.3], [-10.82, 3.55, 23.64], [-10.02, -2.55, 23.01], [-10.86, 3.63, 21.74], [-10.06, -2.47, 21.11], [-10.74, -0.83, 20.48], [-10.14, -2.43, 19.23], [-8.41, -2.5, 18.53], [-9.46, -3.93, 17.57], [-12.41, -1.06, 26.94], [-1.17, 5.7, 26.15], [-11.78, -2.54, 25.55], [-1.2, 5.77, 24.3], [-11.82, -2.47, 23.64], [-12.5, -0.83, 23.01], [-11.85, -2.39, 21.74], [-12.54, -0.75, 21.12], [-1.3, 6.04, 20.48], [-12.56, -0.73, 19.21], [-10.74, -0.8, 18.54], [-11.94, -2.2, 17.54], [-11.92, 1.95, 26.94], [-11.1, -4.18, 26.15], [-11.29, 0.47, 25.55], [-11.13, -4.11, 24.3], [-11.32, 0.54, 23.64], [-12.0, 2.18, 23.01], [-11.36, 0.62, 21.75], [-12.04, 2.27, 21.12], [-11.23, -3.85, 20.45], [-12.01, 2.3, 19.2], [-10.19, 2.15, 18.55], [-11.45, 0.77, 17.79], [-0.99, 1.09, 26.94], [-1.67, 2.7, 26.15], [-1.86, 7.35, 25.55], [-1.7, 2.76, 24.3], [-1.89, 7.42, 23.64], [-1.08, 1.32, 23.01], [-1.93, 7.5, 21.74], [-1.12, 1.41, 21.11], [-1.8, 3.04, 20.47], [-1.12, 1.57, 19.19], [-11.24, -3.79, 18.51], [-0.42, -0.02, 17.87]], "relaxed_positions_A": [[-8.94, -1.72, 6.66], [-10.43, -2.58, 8.88], [-10.43, -0.86, 10.03], [-8.94, -1.72, 11.23], [-10.44, -2.57, 12.47], [-10.43, -0.84, 13.75], [-8.92, -1.73, 14.95], [-10.43, -2.56, 16.09], [-10.43, 0.86, 6.66], [-11.92, -0.0, 8.88], [-11.92, 1.72, 10.03], [-10.43, 0.86, 11.23], [-11.92, 0.0, 12.47], [-11.93, 1.73, 13.72], [-10.44, 0.9, 14.95], [-11.92, 0.05, 16.1], [-5.96, -1.72, 6.66], [-7.45, -2.58, 8.88], [-7.45, -0.86, 10.03], [-5.96, -1.72, 11.23], [-7.45, -2.58, 12.47], [-7.46, -0.85, 13.73], [-5.94, -1.7, 14.91], [-7.36, -2.58, 16.06], [-7.45, 0.86, 6.66], [-8.94, -0.0, 8.88], [-8.94, 1.72, 10.03], [-7.45, 0.86, 11.23], [-8.95, 0.0, 12.47], [-8.95, 1.73, 13.73], [-7.48, 0.84, 14.91], [-8.98, -0.03, 16.11], [-8.94, 3.43, 6.66], [-10.43, 2.58, 8.88], [-8.94, -3.44, 10.03], [-8.94, 3.44, 11.23], [-10.44, 2.59, 12.47], [-8.94, -3.42, 13.72], [-8.94, 3.45, 14.93], [-10.49, 2.67, 16.02], [-4.47, 0.86, 6.66], [-5.96, -0.0, 8.88], [-5.96, 1.72, 10.03], [-4.47, 0.86, 11.23], [-5.97, 0.01, 12.47], [-5.97, 1.73, 13.73], [-4.49, 0.91, 14.93], [-5.98, 0.04, 16.05], [-5.96, 3.43, 6.66], [-7.45, 2.58, 8.88], [-7.45, 4.3, 10.03], [-5.96, 3.44, 11.23], [-7.46, 2.58, 12.47], [-7.45, 4.3, 13.73], [-5.99, 3.44, 14.95], [-7.5, 2.52, 16.07], [-1.49, 0.86, 6.66], [-2.98, -0.0, 8.88], [-2.98, 1.72, 10.03], [-1.5, 0.86, 11.23], [-2.99, 0.0, 12.47], [-2.99, 1.73, 13.73], [-1.54, 0.83, 14.93], [-3.08, -0.03, 16.07], [-2.98, 3.43, 6.66], [-4.47, 2.58, 8.88], [-4.47, 4.3, 10.03], [-2.99, 3.44, 11.23], [-4.48, 2.58, 12.47], [-4.47, 4.3, 13.74], [-2.95, 3.43, 14.94], [-4.47, 2.66, 16.08], [-4.47, 6.01, 6.66], [-5.96, 5.16, 8.88], [-4.47, -0.86, 10.03], [-4.47, 6.02, 11.23], [-5.96, 5.16, 12.47], [-4.47, -0.85, 13.72], [-4.46, 5.99, 14.94], [-5.95, 5.16, 16.09], [-10.43, -4.3, 6.66], [-0.0, -0.0, 8.88], [-11.92, -3.44, 10.03], [-10.43, -4.3, 11.23], [-0.01, 0.0, 12.47], [-11.93, -3.43, 13.72], [-10.47, -4.26, 14.91], [-0.05, -0.01, 16.06], [-11.92, -1.72, 6.66], [-1.49, 2.58, 8.88], [-1.49, 4.3, 10.03], [-11.92, -1.72, 11.23], [-1.5, 2.59, 12.47], [-1.49, 4.31, 13.73], [-11.9, -1.7, 14.95], [-1.44, 2.52, 16.06], [-1.49, 6.01, 6.66], [-2.98, 5.16, 8.88], [-2.98, 6.88, 10.03], [-1.5, 6.02, 11.23], [-2.98, 5.16, 12.47], [-2.99, 6.88, 13.73], [-1.5, 6.02, 14.9], [-2.93, 5.14, 16.09], [-3.45, 2.77, 27.01], [-4.13, 4.38, 26.21], [-2.82, 1.29, 25.62], [-4.16, 4.45, 24.37], [-2.86, 1.36, 23.7], [-3.54, 3.0, 23.08], [-2.91, 1.47, 21.81], [-3.6, 3.11, 21.16], [-4.27, 4.75, 20.5], [-3.69, 3.15, 19.23], [-1.91, 3.2, 18.59], [-2.98, 1.7, 17.41], [-2.96, 5.78, 27.01], [-2.14, -0.35, 26.21], [-2.33, 4.3, 25.62], [-2.17, -0.28, 24.37], [-2.36, 4.37, 23.7], [-3.04, 6.01, 23.08], [-2.42, 4.48, 21.81], [-3.1, 6.13, 21.17], [-2.28, 0.03, 20.51], [-3.16, 6.23, 19.25], [-1.33, 6.1, 18.62], [-2.59, 4.83, 17.92], [-3.95, -0.24, 27.01], [-4.62, 1.37, 26.21], [-4.81, 6.02, 25.62], [-4.65, 1.44, 24.37], [-4.84, 6.09, 23.7], [-4.03, -0.01, 23.08], [-4.9, 6.2, 21.8], [-4.09, 0.11, 21.16], [-4.77, 1.73, 20.5], [-4.05, 0.11, 19.22], [-2.21, 0.19, 18.59], [-3.54, -1.36, 17.6], [-6.43, 1.48, 27.01], [-7.11, 3.09, 26.21], [-5.8, 0.0, 25.62], [-7.14, 3.16, 24.37], [-5.84, 0.07, 23.7], [-6.52, 1.71, 23.08], [-5.88, 0.17, 21.8], [-6.57, 1.82, 21.17], [-7.25, 3.45, 20.51], [-6.57, 1.92, 19.24], [-4.8, 1.7, 18.56], [-5.97, 0.34, 17.9], [-5.93, 4.49, 27.01], [-5.12, -1.64, 26.21], [-5.31, 3.01, 25.62], [-5.15, -1.57, 24.37], [-5.34, 3.08, 23.7], [-6.02, 4.72, 23.08], [-5.39, 3.19, 21.8], [-6.08, 4.84, 21.16], [-5.27, -1.28, 20.5], [-6.1, 4.9, 19.28], [-4.37, 4.81, 18.57], [-5.43, 3.39, 17.7], [-6.93, -1.53, 27.01], [-7.6, 0.08, 26.21], [-7.79, 4.73, 25.62], [-7.63, 0.15, 24.37], [-7.82, 4.8, 23.7], [-7.01, -1.3, 23.08], [-7.87, 4.9, 21.81], [-7.07, -1.2, 21.17], [-7.74, 0.43, 20.52], [-7.12, -1.17, 19.25], [-5.28, -1.25, 18.55], [-6.59, -2.59, 17.83], [-9.41, 0.19, 27.01], [-10.08, 1.8, 26.21], [-8.78, -1.29, 25.62], [-10.11, 1.87, 24.37], [-8.81, -1.22, 23.7], [-9.49, 0.42, 23.08], [-8.86, -1.12, 21.8], [-9.55, 0.53, 21.17], [-10.22, 2.15, 20.51], [-9.53, 0.5, 19.27], [-7.73, 0.51, 18.6], [-8.93, -0.85, 17.87], [-8.91, 3.2, 27.01], [-8.1, -2.93, 26.21], [-8.29, 1.72, 25.62], [-8.13, -2.86, 24.37], [-8.32, 1.79, 23.7], [-9.0, 3.43, 23.08], [-8.36, 1.89, 21.81], [-9.05, 3.53, 21.16], [-8.24, -2.59, 20.5], [-9.09, 3.57, 19.23], [-7.26, 3.6, 18.58], [-8.31, 2.15, 17.81], [-9.91, -2.82, 27.01], [-10.58, -1.21, 26.21], [-10.77, 3.44, 25.62], [-10.61, -1.14, 24.37], [-10.8, 3.51, 23.7], [-9.99, -2.59, 23.08], [-10.85, 3.61, 21.8], [-10.04, -2.49, 21.16], [-10.72, -0.86, 20.51], [-10.11, -2.47, 19.27], [-8.38, -2.55, 18.58], [-9.42, -4.02, 17.69], [-12.39, -1.1, 27.01], [-1.15, 5.67, 26.21], [-11.76, -2.58, 25.62], [-1.18, 5.74, 24.37], [-11.79, -2.51, 23.7], [-12.47, -0.87, 23.08], [-11.84, -2.41, 21.8], [-12.53, -0.76, 21.17], [-1.29, 6.03, 20.52], [-12.55, -0.71, 19.25], [-10.74, -0.85, 18.57], [-11.92, -2.21, 17.6], [-11.89, 1.91, 27.01], [-11.08, -4.22, 26.21], [-11.26, 0.43, 25.62], [-11.11, -4.15, 24.37], [-11.3, 0.5, 23.7], [-11.98, 2.14, 23.08], [-11.34, 0.6, 21.8], [-12.03, 2.25, 21.17], [-11.22, -3.87, 20.49], [-12.0, 2.29, 19.23], [-10.16, 2.08, 18.58], [-11.46, 0.73, 17.84], [-0.97, 1.05, 27.01], [-1.64, 2.66, 26.21], [-1.83, 7.31, 25.62], [-1.67, 2.73, 24.37], [-1.86, 7.38, 23.7], [-1.06, 1.28, 23.08], [-1.91, 7.49, 21.8], [-1.1, 1.39, 21.16], [-1.79, 3.03, 20.51], [-1.11, 1.57, 19.22], [-11.23, -3.79, 18.54], [-0.43, -0.01, 17.9]], "largest_force_eV_per_A": 0.038}, "run_times": ["structure search with the learned potential PET-MAD and D3 (248 atoms): 425 s on 16 vCPUs (AMD EPYC).", "r²SCAN+rVV10 relaxation of a slab in our DFT code, 3 runs (104 to 248 atoms): 106 to 293 s each on 16 vCPUs (Intel Xeon).", "r²SCAN+rVV10 single point of a slab in our DFT code, 3 runs (104 to 248 atoms): 92 to 898 s each on 16 vCPUs (Intel Xeon)."]}